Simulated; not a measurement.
{"formula": "K3PuV2O8", "space_group": "P-3m1", "property": "effective masses", "method": {"name": "r²SCAN without spin–orbit coupling or phonons, as the bare bands' conductivity masses, averaged over each edge's carriers at 300 K", "program": "The DFT code and BoltzTraP2 26.3.1"}, "notes": ["A carrier's mass is the harmonic mean over directions.", "The distance to the next band is the least at one k-point, among the states within 0.1 eV of the edge.", "A density-of-states mass is that of one band with both spins which would hold as many carriers.", "The moments are held in their order, which a real crystal may have lost at 300 K. Another order, even of nearly the same energy, can halve or double a heavy mass.", "Values are capped at 50 mₑ. A heavier mass is only rough, and the interpolation's noise can make it far too light.", "In reality an actinide's 5f bands are much changed by spin–orbit coupling and by correlation, which are left out, so the figures for any edge that is made of them are only a rough guide.", "The remaining notes are on the crystal's structure and ground state.", "A partly filled 5f shell has several states in r²SCAN, and a calculation can end in one that is up to 0.1 eV per atom above the lowest, with another gap and another ranking of the magnetic orders.", "r²SCAN puts the filled 5f levels of plutonium too high and the empty ones too low, so the real gap may be much wider than r²SCAN's, as it was by 1.5 to 2 eV in our tests of three dioxides.", "With spin–orbit coupling a gap in r²SCAN is usually too narrow, so it needn't be nearer the real one than the gap without.", "r²SCAN can choose the wrong magnetic order, or give one to a crystal that really has none."], "caution": "Some of these results are doubtful; see the notes after them.", "structure": {"cell": {"a": 5.954, "c": 7.641}, "sites": [["K", "1a", 0, 0, 0], ["K", "2d", "1/3", "2/3", 0.316], ["Pu", "1b", 0, 0, 0.5], ["V", "2d", "1/3", "2/3", 0.7688], ["O", "2d", "1/3", "2/3", 0.9841], ["O", "6i", 0.1756, 0.8244, 0.6871]], "relaxed_in": "r²SCAN", "starting_structure": "a calculated one from the Alexandria database"}, "values": {"electron_mass_mₑ": 1.8, "electron_masses_by_direction_mₑ": {"in the ab plane": 1.3, "along c": 5.4}, "electron_density_of_states_mass_mₑ": 1.7, "effective_density_of_conduction_states_at_300_K_per_cm3": 5.3e+19, "conduction_bottom_at": "Γ", "distance_to_the_next_conduction_band_of_its_spin_eV": 0.0, "distance_to_the_conduction_bottom_of_the_other_spin_eV": 0.29, "hole_mass_mₑ": "over 50", "hole_masses_by_direction_mₑ": {"in the ab plane": "over 50", "along c": "over 50"}, "hole_density_of_states_mass_mₑ": 25, "effective_density_of_valence_states_at_300_K_per_cm3": 3.1e+21, "valence_top_at": "L", "distance_to_the_next_valence_band_of_its_spin_eV": 0.05, "distance_to_the_valence_top_of_the_other_spin_eV": "over 3"}, "ground_state": {"method": "r²SCAN", "program": "dft", "energy_above_hull_meV_per_atom": 14, "magnetic_order": "ferromagnetic", "kind_of_order_is_decided_in_this_method": false}, "notes_on_the_results": {"notes": ["Spin–orbit coupling, which is left out, takes much of r²SCAN's gap, so the real masses may be far from these, and even several times lighter.", "Two bands of one spin meet at the conduction bottom, to within 5 meV.", "Holes, whose edge lies at L: 220 mₑ in the ab plane and 500 along c, with a harmonic mean of 270. Their density-of-states mass, that of one band with both spins which would hold as many carriers as all their valleys do, is 24.8 mₑ. At the edge's own wavevector, the next band of its spin lies 0.24 eV lower. Among the states within 0.1 eV of the edge, that vertical distance falls to about 0.05 eV. The other spin's edge lies about 3.15 eV lower.", "HSE06 puts the valence top at M, so the holes' masses may differ from these.", "The gap of these bands, 0.64 eV, is well under HSE06's, 2.20, so their edges may be other states than the real ones, or have other shapes.", "The remaining notes are on the crystal's structure and ground state.", "The ground state's moments on plutonium are the spins alone, without the orbital moments that spin–orbit coupling brings. The real moments on plutonium, and their order, may be quite different, or they may vanish.", "The magnetic order is undecided, since the lowest states are too close to rank with confidence.", "The gap depends on the order: in r²SCAN and on the same k-points, another state, with opposed spins and no net moment, has a gap that is 0.05 eV wider."], "on_the_method": {"known_error": "We have no test on magnets or on bands as narrow as its holes', whose masses depend strongly on the functional, and whose real carriers often hop as small polarons."}}, "run_times": {"this_property": ["r²SCAN single point with band energies, 5 runs (14 atoms, 384 k-points, spin-polarised): from 29 s (bands at 38 k-points) to 44 s (bands at 165 k-points) on 16 vCPUs, summing to 2.9 min.", "BoltzTraP2, band interpolation and Boltzmann transport (14 atoms, 8 bands, 277 irreducible k-points): 5 s on 4 vCPUs (AMD EPYC).", "Together these used 46 vCPU-minutes."]}}